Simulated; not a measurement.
{"formula": "SrPb2MnCl8", "space_group": "P2/m", "property": "Bader charges", "method": {"name": "r²SCAN+U+rVV10 (U = 1.7 eV on Mn), with Bader's analysis of the density", "program": "our DFT code", "known_error": "In our tests on over 100 crystals, our DFT code's and VASP's mean charges of an element differed by 0.01 e in the median, and by about 0.3 e at most, in perchlorates, where our DFT code's match a calculation with all the electrons."}, "notes": ["Sites are numbered by element in the order of the structure's list, and are given only where an element's atoms differ by 0.05 e or more.", "A Bader charge is not an oxidation state: in a salt it's usually smaller, and in an alloy it also counts how the atoms share the space.", "Our own script averages the atoms' charges, and gives any maximum of the density on a bond between two like atoms of a non-metal or metalloid to those atoms.", "The values leave out spin–orbit coupling.", "The remaining notes are on the crystal's structure and ground state.", "In our tests on five chlorides and bromides, the gap in r²SCAN with a U was up to 1.5 eV too narrow.", "With spin–orbit coupling a gap in r²SCAN+U+rVV10 is usually too narrow, so it needn't be nearer the real one than the gap without.", "r²SCAN+U+rVV10 can choose the wrong magnetic order, or give one to a crystal that really has none."], "structure": {"cell": {"a": 6.33, "b": 8.414, "c": 6.538, "beta": 90.2}, "sites": [["Sr", "1a", 0, 0, 0], ["Pb", "2l", 0.5, 0.264, 0.5], ["Mn", "1b", 0, 0.5, 0], ["Cl", "2m", 0.2524, 0, 0.639], ["Cl", "2n", 0.223, 0.5, 0.6757], ["Cl", "4o", 0.2338, 0.2764, 0.1404]], "relaxed_in": "r²SCAN+U+rVV10 (U = 1.7 eV on Mn)", "starting_structure": "a calculated one from the Alexandria database"}, "values": {"mean_charges_e": {"Sr": 1.64, "Pb": 1.35, "Mn": 1.48, "Cl": -0.73}, "charges_of_unlike_sites_e": {"Cl1": -0.72, "Cl2": -0.69, "Cl3": -0.75}, "mean_basin_volumes_Å3": {"Sr": 19.2, "Pb": 24.1, "Mn": 11.6, "Cl": 33.1}}, "ground_state": {"method": "r²SCAN+U+rVV10", "program": "our DFT code", "energy_above_hull_meV_per_atom": 73, "magnetic_order": "antiferromagnetic"}, "run_times": {"this_property": ["Our DFT code, r²SCAN+U+rVV10 single point with Bader charges (24 atoms, 54 k-points, spin-polarised): 57 s on 16 vCPUs (Intel Xeon)."]}}